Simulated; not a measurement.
{"formula": "InGaO3", "space_group": "P6_3/mmc", "property": "barrier to an ion's migration", "of": {"ion": "In", "charge": 3, "mechanism": "vacancy", "path": "the easiest"}, "method": {"name": "r²SCAN in a supercell, on paths from nudged elastic bands in the learned potential PET-MAD", "program": "The DFT code, with UPET 0.3.1 and ASE 3.30 for the paths"}, "notes": ["The barrier is the least energy, above the lowest form of one isolated vacancy, at which the hops that were found join into an endless path. The energy to make the vacancy, its binding to other defects, and zero-point motion are left out.", "The supercell has 90 atoms and repeats every 10.0 Å, with the crystal's lattice held. The vacancy is made by removing In³⁺, against a uniform background charge, so no polaron goes with it. A real vacancy may take a lower charge than that.", "The potential's own values and the size corrections come from structures that the learned potential PET-MAD relaxed and DFT didn't. The potential was trained on r²SCAN, and has no notion of charge.", "Each energy has its own size correction, for the strain between the defect and its periodic copies, which the potential finds in a cell of 270 atoms. By a sum over point charges, the charge's interaction with its copies makes the barrier too high by about 2.1 eV divided by the static permittivity, which wasn't calculated.", "Fixed settings of the search for hops, unless a run says otherwise: BFGS relaxes the defect's forms to 0.015 eV/Å or for 150 steps, whichever comes first. A band starts with 5 to 9 images between its ends, and has springs of 1 eV/Å² and the improved tangent. FIRE moves it to 0.3 eV/Å or for 25 steps, and then, with its top image climbing and looser limits for the others, to 0.04 eV/Å or for 80 steps. A band that passes a resting place is split there. A top image that hasn't settled is then moved on its own, by BFGS. A hop is given up if its ends relax to other places, if over 0.12 eV/Å is left on its top image, or if an atom jumps over 2.2 Å between images. In a larger cell BFGS relaxes each form and saddle to 0.01 eV/Å or for 110 steps, with a saddle kept from moving along its band. Any band still running 120 minutes into the search is stopped, and so is any relaxation at 180 minutes.", "Fixed settings of DFT's correction of a hop: it takes up to 10 quasi-Newton steps, which start from the potential's force constants and move no atom over 0.2 Å. They end once the next is predicted to change the energy by under 0.02 eV, or 0.06 after the last that is allowed, and that change is added. A saddle whose first forces reach 0.15 eV/Å (rms) is also tested by a step off it, if any step is left.", "The remaining notes are on the crystal's structure and ground state.", "The gap of an oxide of Zn, Cd, In or tetravalent Sn in r²SCAN is often half the real one."], "caution": "Some of these results are doubtful; see the notes after them.", "structure": {"cell": {"a": 3.321, "c": 12.046}, "sites": [["In", "2a", 0, 0, 0], ["Ga", "2c", "1/3", "2/3", 0.25], ["O", "2b", 0, 0, 0.25], ["O", "4f", "1/3", "2/3", 0.0875]], "relaxed_in": "r²SCAN", "starting_structure": "a measured one from the Crystallography Open Database"}, "values": {"barrier_eV": 2.39, "path_crosses_the_crystal": "in the ab plane", "hops_calculated_in_DFT": [{"between": "two In sites", "length_Å": 3.32, "direction": "along a", "saddle_above_the_lowest_form_eV": 2.39}], "neighbours_of_the_moving_ion": {"at_the_limiting_saddle": "2 O at 1.94 Å, 2 more O at 2.27 Å and 2 In at 2.88 to 3.33 Å", "nearest_other_atom_there": "Ga at 3.11 Å", "nearest_O_there_had_they_not_moved": "1.43 to 1.57 Å", "nearest_O_when_it_is_on_its_lattice_site": "6 at 2.19 Å"}, "size_correction_in_the_barrier_eV": -0.07, "by_the_learned_potential_alone": {"barrier_eV": 2.34, "energies_along_the_limiting_hop_without_size_correction_eV": [0.0, 0.58, 1.86, 2.4, 1.87, 0.54, 0.0], "limiting_hop_bows_by_Å": 0.4}}, "ground_state": {"method": "r²SCAN", "program": "dft", "energy_above_hull_meV_per_atom": 0, "magnetic_order": "none"}, "notes_on_the_results": {"notes": ["On the potential's vacancy and saddle, r²SCAN found forces of 0.38 eV/Å (rms). Relaxing them in r²SCAN moved atoms by up to 0.06 Å. That took 2 steps for the vacancy and 2 steps for the saddle.", "No barrier is given for all three directions, since the search in the learned potential found no path in all three directions among the hops of up to 6.3 Å that it screened. It dropped 1 of those, for lying over about 5 eV halfway or for sliding to another resting place. Longer hops weren't tried.", "In the supercell the potential has 2.40 eV for the saddle that limits its own easiest path, and on the same structures, with no atom moved, a second potential, PET-OMat, has 2.28 eV.", "The search follows a limited number of forms and hops, and can miss a lower path. Of 2 candidate hops, 1 was followed to a saddle."]}, "run_times": {"this_property": ["The learned potential PET-MAD, relaxations and nudged elastic bands for a vacancy's hops (89 atoms, at least 1 path, minima and saddles relaxed again with 269 atoms): 2.1 min on 16 vCPUs (Intel Xeon).", "The learned potential PET-MAD, finite-difference Hessian to precondition DFT's steps, 2 runs (89 atoms): 85 to 87 s each on 4 vCPUs (AMD EPYC).", "r²SCAN single point, 7 runs (89 atoms, 1 k-point, charged cell): 37 to 50 s each on 4 vCPUs (AMD EPYC), summing to 5.2 min.", "Together these used 66 vCPU-minutes."]}}